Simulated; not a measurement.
{"formula": "Y5TaN6", "space_group": "C2/m", "property": "optical response and colour of a metal", "method": {"name": "r²SCAN", "program": "dft", "known_error": "In our tests on 21 metals, its reflectance near 633 nm missed the measured one by 4 percentage points in the median, but by 19 to 28 in copper, TiN and AuAl₂, and in an earlier test by 38 in VN."}, "notes": ["The spectrum is that of independent particles, without local fields or spin–orbit coupling. The free electrons' damping isn't calculated, but taken as 0.1 eV. The transitions between bands are smeared by 0.1 eV, and their lifetimes, which would smooth peaks and dips, are left out.", "A reflectance is a flat surface's at normal incidence, and the colour is that of its mirror reflection in daylight. They and ε are means over polarisations. The film is free-standing and has that mean ε, and the sunlight is AM1.5G. The sphere is far smaller than the wavelength, and a value for a range is a mean over photon energy. The dip is the lowest clear local minimum from 390 to 750 nm, and its place is only rough.", "The lowest plasmon is taken as the first energy at which ε₁ rises through zero with an ε₂ under 2, or under 5 if that zero is sharp. The strongest peak of energy loss can lie far higher."], "structure": {"cell": {"a": 5.857, "b": 10.136, "c": 5.85, "beta": 109.49}, "sites": [["Y", "2a", 0, 0, 0], ["Y", "4g", 0, 0.3337, 0], ["Y", "4h", 0, 0.1667, 0.5], ["Ta", "2d", 0, 0.5, 0.5], ["N", "4i", 0.2692, 0, 0.7361], ["N", "8j", 0.2327, 0.3455, 0.7338]], "relaxed_in": "r²SCAN", "starting_structure": "a guess, made by putting other elements into a known structure and scaling its cell"}, "values": {"unscreened_plasma_energy_of_free_electrons_eV": 4.71, "least_unscreened_plasma_energy_over_polarisations_eV": 4.61, "polarisation_of_plasmon_and_onset": "none, as they are those of the mean ε", "lowest_plasmon_eV": 1.97, "interband_onset_eV": null, "width_of_clear_window_above_plasmon_eV": 0.68, "reflectance_percent": {"450 nm": 19, "550 nm": 5, "633 nm": 20, "650 nm": 31}, "permittivity_at_633_nm": {"ε1": -0.08, "ε2": 1.1}, "dip_in_reflectance": {"wavelength_nm": 580, "reflectance_percent": 4}, "interband_ε2": {"0.5 eV": 27, "0.75 eV": 9.0, "1 eV": 3.7, "1.25 eV": 2.0, "1.5 eV": 1.3, "2 eV": 0.81, "3 eV": 3.5, "5 eV": 4.2}, "plasmonic_quality_−ε1/ε2_at_633_nm": 0.07, "colour_CIELAB": {"L*": 34, "a*": 29, "b*": -28, "C*": 40}, "sunlight_absorbed_by_an_opaque_piece_percent": 48, "daylight_through_a_10_nm_film_percent": 90, "width_of_hyperbolic_range_eV": 0.0, "absorption_of_a_small_sphere_in_water_um2_per_um3": {"400 to 700 nm": 11, "700 to 1350 nm": 32}, "mean_interband_ε2_from_800_to_2500_nm": 6.4}, "ground_state": {"method": "r²SCAN", "program": "dft", "energy_above_hull_meV_per_atom": 29, "magnetic_order": "none"}, "notes_on_the_results": {"notes": ["The free electrons' plasma energy is 4.71 eV (4.8 at 54° from a, 4.7 at 35° from c and 4.6 along b). With the transitions between bands, the lowest plasmon lies at 1.97 eV, where the mean ε₁ rises through zero and ε₂, with the free electrons' part, is 1.1.", "Up to 8 eV, the mean ε₂ of the transitions between bands has a local peak of 4.9 at 4.0 eV. It is already over 1 at 0.3 eV, the lowest energy that is looked at, so no onset is given. But it falls under 1 higher up. Counting only energies below 5 eV, it stays there longest from 1.74 eV, and that stretch ends at 2.65 eV. It stays under 1 from the plasmon up to 2.65 eV, which is a clear window of 0.68 eV.", "At 633 nm, by axis, ε is −0.23 + 0.84i at 44° from a, −0.23 + 1.4i along b and 0.24 + 1.2i at 24° from c. Depending on the polarisation, the reflectance runs from 13 to 24%, a contrast of 11 points.", "Between 0.5 and 5 eV, a small sphere of it in water absorbs with its most prominent peak at 1.66 eV, where its cross-section for each volume is 117 μm² per μm³ and ε is −3.6 + 1.0i for the polarisation that absorbs most. The sphere's plasmon needs ε₁ near −3.5 and a small ε₂.", "From 1.93 eV to 1.98 eV, ε₁ is negative for one polarisation and positive for another. But to count as hyperbolic it has to be larger in size than ε₂ in both, and no such range is 0.05 eV wide. Within that stretch it comes nearest at 1.96 eV, where ε is −0.22 + 0.84i at 44° from a and 0.25 + 1.2i at 24° from c."]}, "run_times": {"this_property": ["r²SCAN single point with independent-particle optics (12 atoms, 448 k-points, 82 empty bands): 21 min on 16 vCPUs (AMD EPYC)."]}}